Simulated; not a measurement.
{"formula": "Cd4TeSe2S", "space_group": "I-42m", "property": "surface energy and band edges", "of": {"face": "(1 1 0)", "terminations": ["Cd, with 2 Se at 0.16 Å beneath it as cut", "Cd2TeS, with Cd at 2.02 Å beneath it as cut"]}, "method": {"name": "r²SCAN+rVV10 on a slab, with HSE06 for the band edges that are marked so", "program": "dft", "known_error": "In our tests on ten faces, ionisation energies were on average 0.4 eV off in HSE06 and 0.8 in r²SCAN, and up to 1.1 and 1.7 too low (MgO), and seven faces' affinities 0.3 and 0.4 eV off on average, and up to 0.9 and 1.2; the surface energy is untested."}, "notes": ["The cut breaks 3.8 Cd–Se (2.65 Å), 1.9 Cd–S (2.54 Å) and 1.9 Cd–Te (2.80 Å) bonds per nm², for the two new faces together.", "The slab's two sides differ, so its energy and stress are their means, and any pair of numbers is in the order of the terminations.", "The slab is bare and stoichiometric. A learned potential (PET-OMat) chose its cut and starting positions, from which r²SCAN+rVV10 relaxed it, with its middle held. A reconstruction may have been missed.", "The remaining notes are on the crystal's structure and ground state.", "Without spin–orbit coupling, a narrow gap in r²SCAN+rVV10 of a compound of Sb, Te, Hg or Tl can be too wide as well as too narrow.", "With spin–orbit coupling a gap in r²SCAN+rVV10 is usually too narrow, so it needn't be nearer the real one than the gap without."], "structure": {"cell": {"a": 6.148, "c": 12.239}, "sites": [["Cd", "8i", 0.2318, 0.2318, 0.6266], ["Te", "2a", 0, 0, 0], ["Se", "4d", 0, 0.5, 0.25], ["S", "2b", 0, 0, 0.5]], "relaxed_in": "r²SCAN+rVV10", "starting_structure": "a calculated one from the Alexandria database", "slab": {"atoms": 40, "thickness_A": 21.7, "surface_cell": {"a": 7.51, "b": 7.51, "gamma": 109.2}}}, "values": {"mean_surface_energy_J_per_m2": 0.46, "ionisation_energy_eV": [5.87, 5.89], "electron_affinity_eV": [4.79, 4.81], "ionisation_energy_hse06_eV": [6.13, 6.16], "electron_affinity_hse06_eV": [4.58, 4.6], "mean_tensile_surface_stress_averaged_over_directions_N_per_m": 0.2, "outer_atoms_move_out_from_slab_middle_A": [{"Cd": -0.58}, {"Te": 0.32, "Cd": -0.56, "S": 0.1}]}, "ground_state": {"method": "r²SCAN+rVV10", "program": "dft", "energy_above_hull_meV_per_atom": 11, "magnetic_order": "none"}, "notes_on_the_results": {"notes": ["The values leave out spin–orbit coupling, which takes the crystal's gap from 1.08 to 0.96 eV, and can move both band edges."]}, "run_times": {"this_property": ["The learned potential PET-OMat, first guess at the structure, which DFT may not use (8 atoms): 9 s on 4 vCPUs (AMD EPYC).", "The learned potential PET-OMat, screening and relaxations of candidate slabs, 3 runs (at most 128 atoms): from 41 s (1 face) to 5.3 min (13 faces) on 16 vCPUs (Intel Xeon), summing to 7.0 min.", "r²SCAN+rVV10 relaxation in a fixed cell, 3 runs (cell with vacuum): from 66 s (24 atoms, 9 k-points, 6 steps) to 1.9 min (40 atoms, 3 k-points, 5 steps) on 4 vCPUs (Intel Xeon 6975P-C), summing to 4.7 min.", "r²SCAN+rVV10 relaxation in a fixed cell, 3 runs (cell with vacuum): from 36 s (32 atoms, 9 k-points, 5 steps) to 66 s (64 atoms, 3 k-points, 5 steps) on 16 vCPUs (AMD EPYC), summing to 2.7 min.", "r²SCAN+rVV10 single point, 11 runs: from 5 s (8 atoms, 4×4×4 k-mesh) to 2.5 min (40 atoms, 8 k-points, cell with vacuum) on 4 vCPUs, summing to 11 min.", "r²SCAN+rVV10 single point, 3 runs (cell with vacuum): from 18 s (24 atoms, 16 k-points) to 58 s (64 atoms, 8 k-points) on 16 vCPUs (AMD EPYC), summing to 1.8 min.", "r²SCAN+rVV10 single point with band energies, 3 runs (cell with vacuum): from 46 s (32 atoms, 16 k-points, bands at 13 k-points) to 3.1 min (64 atoms, 8 k-points, bands at 14 k-points) on 16 vCPUs (AMD EPYC), summing to 5.1 min.", "r²SCAN+rVV10 single point with band energies, 2 runs (8 atoms, bands at 1 k-point): 9 s (32 k-points) and 11 s (75 k-points) on 4 vCPUs (Intel Xeon Platinum 8488C).", "HSE06 single point (8 atoms, 75 k-points): 22 s on 16 vCPUs (AMD EPYC).", "HSE06 single point (40 atoms, 2 k-points, cell with vacuum): 11 min on 32 vCPUs (Intel Xeon).", "HSE06 single point, 2 runs (24 atoms, 4 k-points, cell with vacuum): 5.4 to 11 min each on 16 vCPUs.", "Together these used 16 vCPU-hours.", "These runs were for 3 cuts of its faces together."]}}